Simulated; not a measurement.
{"formula": "SnS", "space_group": "P4/nmm", "property": "electric field gradients and quadrupole couplings", "method": {"name": "r²SCAN+rVV10", "program": "dft", "known_error": "In our tests on 74 crystals, 83 quadrupole couplings of various elements lay typically 10% from the measured ones, and within 25% four times in five, though small ones can be far off."}, "notes": ["The gradients are for atoms at rest. Vzz is the tensor's principal value of largest size. A coupling is the size of eQVzz/h, for the isotope's tabulated quadrupole moment Q (Stone, IAEA, INDC(NDS)-0833, 2021).", "Spin–orbit coupling is left out, which can move the gradients at and beside Sn. In our tests it moved some heavy elements' by next to nothing, and Bi's in Bi₂Se₃ by over half."], "caution": "The crystal's structure or ground state is in some doubt; see the notes after the results.", "structure": {"origin_choice": 2, "cell": {"a": 4.032, "c": 6.29}, "sites": [["Sn", "2c", 0.25, 0.25, 0.24], ["S", "2c", 0.25, 0.25, 0.8325]], "relaxed_in": "r²SCAN+rVV10", "starting_structure": "a calculated one from the Alexandria database"}, "values": {"sites": {"Sn": {"Vzz_1e21_V_per_m2": -19.6, "asymmetry": 0.0}, "S": {"Vzz_1e21_V_per_m2": 0.65, "asymmetry": 0.0, "Vzz_axis": "along c (towards a neighbouring Sn)", "isotope": "33S", "quadrupole_coupling_size_MHz": 1.09, "highest_NQR_line_MHz": 0.545}}}, "ground_state": {"method": "r²SCAN+rVV10", "program": "dft", "energy_above_hull_meV_per_atom": 62, "magnetic_order": "none"}, "notes_on_the_results": {"notes": ["By Löwdin's projections, S's p orbital along the axis of Vzz holds 1.50 electrons, and the two across it 1.55 each on average. These counts move charge from anions to cations, so they compare only between sites with like neighbours, and to about 0.03 electron. In our tests an imbalance of under 0.2 electron followed the gradient poorly.", "The remaining notes are on the crystal's structure and ground state.", "The crystal lies 62 meV per atom above another structure of this formula, a measured one (COD 8104281) in space group Pnma.", "At its size, the gap in r²SCAN+rVV10 is typically 20 to 40% too narrow, by our tests, and can be under half the real one."]}, "run_times": {"this_property": ["r²SCAN+rVV10 single point with electric field gradients (4 atoms, 384 k-points): 4 s on 4 vCPUs (AMD EPYC).", "r²SCAN+rVV10 single point (4 atoms, 384 k-points): 6 s on 4 vCPUs (Intel Xeon).", "Together these used 40 vCPU-seconds."]}}